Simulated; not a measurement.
{"formula": "Bi4Si3O12", "space_group": "I-43d", "property": "the elastic constants, and the bulk, shear and Young's moduli", "method": {"name": "small strains, starting from the crystal as relaxed in revPBE", "program": "our DFT code", "run_in": "revPBE", "as_run": ["Our DFT code strained the relaxed crystal, in revPBE."], "in_general": "The cell is strained slightly along each independent direction, its atoms are relaxed, and the elastic constants are read from the stresses, in the ground state's own method and magnetic order. The moduli are Hill's means for a dense polycrystal at 0 K. They say how a perfect crystal gives at first, and nothing of when it yields or breaks. Our DFT code, VASP or ABINIT gives the forces and stresses, and our own scripts fit the constants to them. Outside our DFT code they also relax the atoms, and they correct VASP's stress for its cutoff."}, "notes": ["Our DFT code strained the relaxed crystal, in revPBE."], "values": {"bulk_modulus_in_GPa": 42, "shear_modulus_in_GPa": 44, "Young's_modulus_in_GPa": 99}, "structure": {"cell": {"a": 10.587}, "sites": [["Bi", "16c", 0.0891, 0.0891, 0.0891], ["Si", "12a", 0.375, 0, 0.25], ["O", "48e", 0.0398, 0.1168, 0.6906]], "relaxed_in": "revPBE", "starting_structure": "a measured one from the Crystallography Open Database"}, "notes_on_the_results": {"notes": ["Elastic constants in GPa (atoms relaxed under strains of about 1%): C₁₁ = 102, C₁₂ = 12.6, C₄₄ = 44.1.", "A polycrystal, by Hill's mean: bulk modulus 42.5 GPa, shear modulus 44.4 GPa, Young's modulus 98.8 GPa, Poisson's ratio 0.11."]}, "run_times": {"this_calculation": ["Our DFT code, revPBE relaxation in a fixed cell for the elastic constants, 3 runs (38 atoms, 32 k-points): from 10 s (2 steps) to 86 s (6 steps) on 16 vCPUs, summing to 2.5 min."]}}